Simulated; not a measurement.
{"fragment": "CH3NH", "formula": "CH4N", "face": "D0₂₃-ZrAl₃(110)", "about": "Part of a network of reactions for the thermal atomic layer deposition of ZrAl3 on itself. The slab was cut from the crystal at rev-vdW-DF2's lattice (a = 4.007, c = 17.296 Å), and is 8.6 Å thick, with its lowest 57% of atoms held and Al outermost. In rev-vdW-DF2 it had the lowest surface energy of 26 endings of 5 low-index faces that aren't polar, each in its smallest cell, at chemical potentials midway between those of the film's equilibria with its two neighbouring solids. In rev-vdW-DF2's tests of this slab with Cl, CO and an adatom, a finer k-mesh than the energies' moved an energy of adsorption by up to 0.03 eV (1.9%), a wider cell (where the site was the same) by 0.01 eV (0.7%), and more held layers by 0.05 eV (3.6%), where the percentages are of those energies' mean size. The film is taken to be this form of the crystal, though it may grow in another, or be amorphous.", "method": "Plane-wave PAW DFT. rev-vdW-DF2 made the structures and vibrations, from starts that learned potentials proposed, and r²SCAN+rVV10, optB88-vdW and RPBE are single points on those structures. optB88-vdW is close kin to rev-vdW-DF2, so their agreement shows little, and RPBE has no dispersion, so it binds large fragments too weakly. A star marks what is adsorbed. Each fragment is alone in its cell on a clean face, where a film that grows is crowded and rough. Energies are electronic, with no zero-point energy unless they say so. The slab is Al66Zr18, with its lowest 48 atoms held, in a cell of 1.47 nm² by 25 Å, with a dipole correction. Its k-mesh is 2×2 shifted for structures and 3×3 shifted for energies, which are extrapolated from a Gaussian smearing of 0.2 eV. Each energy had a search for lower electronic states. rev-vdW-DF2's also tested for a magnet, and the other methods have spin only where it found one. Free molecules and solids were relaxed in rev-vdW-DF2 too, in cells and meshes of their own, and each method has one cutoff for them and the slab. Atoms count as bonded within 1.22 times the sum of their covalent radii plus 0.1 Å, and hollows of different stacking aren't told apart. Wavenumbers are with the slab held still, so by the reduced mass the stretch of a bond to one of its atoms is too low, by up to about half where that atom is much the lighter.", "search": "The learned potential PET-MAD relaxed 40 starts, which were made by docking it at random sites. It then tried 16 changes to the lowest. Another learned potential relaxed 96 more starts. DFT relaxed 2 of the proposed structures.", "known_errors": ["Against 9 binding energies of H, O and small molecules on Ru, Rh and Ir, derived from measurements, the mean absolute error was 0.33 eV (29% of the mean size) in rev-vdW-DF2, 0.49 (43%) in r²SCAN+rVV10, 0.33 (29%) in optB88-vdW and 0.29 (25%) in RPBE. In rev-vdW-DF2, all of them were too strong. RPBE's error is mostly that of NH₃ and two alkanes, which it binds too weakly or not at all. In rev-vdW-DF2, 7 differences between them of over 0.2 eV (0.61 on average) were 25% off, and 100% had the right sign. So rev-vdW-DF2 missed our pass mark (0.2 eV and 25%, with differences under 50% off and 85% right in sign). Trends between faces are barely tested. No measured case had a halogen, a precursor or a large ligand, or was on Mo or a compound.", "A random 75 early fragments were searched again, about three times as hard and from another seed. In rev-vdW-DF2 that found a state over 0.1 eV lower (3% of a mean formation energy) in 6 of them, by at most 0.8 eV. The larger ones among them had had about 50 to 65 starts on PET-MAD, where later ones have 112."], "first_starts_that_became_something_else_on_PET-MAD": {"CH2NH* + H*": 1}, "formation_energy_eV": {"reaction": "CH4(g) + NH3(g) → CH3NH* + 1.5 H2(g)", "rev-vdW-DF2": -0.61, "r²SCAN+rVV10": -0.59, "optB88-vdW": -0.67, "RPBE": 0.05, "range": "0.72 eV, 150% of their mean size (0.08 eV without RPBE)", "signs": "differ, but only by RPBE's"}, "in_rev-vdW-DF2": {"bonded": "N to 2 Al", "bonds_to_the_slab_Å": {"N5–Al(s)": [1.99, 1.99]}, "own_bonds_Å": {"C1–H2": 1.1, "C1–H3": 1.1, "C1–H4": 1.1, "C1–N5": 1.49, "N5–H6": 1.03}, "bader_charge_e": -0.9, "bader_charges_e": {"C1": 0.29, "H2": 0.01, "H3": 0.01, "H4": 0.01, "N5": -1.56, "H6": 0.35}, "work_function_eV": {"clean": 4.21, "with_it": 3.84}, "largest_move_of_a_slab_atom_Å": 0.14, "wavenumbers_cm-1": "86 143 167 252 377 404 834 981 1020 1110 1303 1399 1434 1452 2924 2992 3004 3325", "structure_Å": "C1 0.00 0.00 2.41; H2 0.68 0.59 3.05; H3 -0.70 0.69 1.93; H4 -0.58 -0.69 3.05; N5 0.75 -0.74 1.36; H6 1.41 -1.39 1.82; Al(s) -0.31 -1.77 0.03; Al(s) 1.77 0.34 0.03"}, "run_times": ["a search for a fragment's poses with the learned potential PET-MAD (90 atoms): 184 s on 16 vCPUs (Intel Xeon).", "relaxations with a learned potential, and not DFT (90 atoms): 16 s on one shared H100.", "rev-vdW-DF2 relaxation of a slab, 3 runs (84 to 90 atoms): 34 to 95 s each on 16 vCPUs (AMD EPYC, Intel Xeon).", "rev-vdW-DF2 single point on a slab, with a search for lower electronic states, 3 runs (84 to 90 atoms): 63 to 272 s each on 16 vCPUs (AMD EPYC, Intel Xeon).", "r²SCAN+rVV10 single point on a slab, with a search for lower electronic states, 2 runs (84 to 90 atoms): 99 to 100 s each on 16 vCPUs (AMD EPYC).", "optB88-vdW single point on a slab, with a search for lower electronic states, 2 runs (84 to 90 atoms): 51 to 56 s each on 16 vCPUs (AMD EPYC).", "RPBE single point on a slab, with a search for lower electronic states, 2 runs (84 to 90 atoms): 31 to 50 s each on 16 vCPUs (AMD EPYC).", "rev-vdW-DF2 force constants of an adsorbate by finite differences in the DFT code (90 atoms): 906 s on 16 vCPUs (AMD EPYC)."]}